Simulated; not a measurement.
{"material": "WNi₄ on GaN(000-1)", "family": "contacts to nitride semiconductors", "design": {"semiconductor": "GaN", "face": "(000-1)", "contact": "WNi4"}, "name": "WNi₄ on GaN(000-1)", "semiconductor": "GaN", "semiconductor_face": "(000-1)", "contact": "WNi4", "contact_structure": "relaxed from COD 1523560", "contact_space_group": "I4/m", "spin": "none, so any magnetic order is left out", "terminating_element": null, "segregated_element": null, "method": "Periodic cells of alternating semiconductor and contact, each with two interfaces and its own orientation of the contact, which takes the strain. The learned potential PET-MAD chose each cell's endings and arrangement. Our DFT code then relaxed all but the semiconductor's middle in r²SCAN (PAW, 480 eV). A barrier joins r²SCAN's Fermi level to the bulk's HSE06 band edges through the electrostatic potential in that middle, with spin–orbit coupling in the valence edge. It is the named face's, and the interface energy is the mean of that face's and the opposite one's. The interface energy is against the bulk semiconductor and the strained contact, whose strain energy is the learned potential's, at the chemical potentials given, which are in the middle of any range that is left free, and against the pure element for any added atoms. That with no reservoir has each cell at the potentials that favour it least, of those that the two crystals allow. A relaxation has settled once its forces are under 0.12 eV/Å and the next step promises under 0.03 eV, or once they are under 0.35 eV/Å and two steps have gained under 0.03 eV.", "check_against_measurements": {"summary": "This method failed its comparison with measurements on such contacts. Against published electron barriers of 13 contacts on GaN and AlN, it was 1.16 eV off (root mean square), though studies of n-type and p-type layers differ by more than that among themselves. Within one study, the difference between two contacts was 1.00 eV off, which is worse than the 0.42 eV of predicting none. AlGaN₂, BN, most compounds and interface energies are unchecked. That comparison came before the search was made to favour stoichiometric faces, and a rerun of most of its cases was still worse than predicting none. The calculated gaps of GaN and AlN are 3.15 and 5.61 eV, against a measured 3.43 (Liu et al., MRS Proceedings) and 6.02 (Physical Review B 82, 075208, 2010). So these values are this method's, and aren't known to be a real contact's.", "properties": {}}, "notes": ["on this polar face the barrier is rough, as the potential's slope in the semiconductor's middle is followed in a straight line to the face", "every interface is clean and at 0 K; the search lets the outer 3 to 4 Å of each crystal mix, which for a reactive metal can take up most or all of the contact, as that may be only 11 Å thick", "the search is short and can miss the lowest arrangement, and the barriers have no image lowering or band bending", "the k-mesh is shifted to leave out the zone's centre, so states at a band's very edge aren't sampled; a negative barrier means that the Fermi level lies in the band, and its size is rough", "VASP supplied the band edges' small steps from the k-mesh to the true extrema, and the spin–orbit shift", "in choosing the cells, any more or less N than a stoichiometric face has was priced at whichever end of the semiconductor's range of chemical potentials favours it least", "the search could add or remove outer atoms, so the element that meets the contact needn't be the one that usually ends this face"], "electron_barrier_eV": 1.13, "hole_barrier_eV": 2.02, "hse06_band_gap_eV": 3.15, "interface_energy_J_per_m2": 2.33, "interface_energy_with_no_reservoir_J_per_m2": 2.34, "values_are": "means over the cells", "cells_without_a_result": 0, "barrier_standard_error_eV": 0.29, "barrier_standard_error_is": "from these cells' scatter", "chemical_potentials_against_the_elements_eV": {"Ga": -0.65, "N": -0.65, "W": -0.15, "Ni": -0.04}, "cells": [{"contact_face": "(101)", "contact_strains_percent": [-2.8, -4.6], "area_angstrom2": 35.2, "formula": "Ga36N36Ni34W8", "electron_barrier_eV": 0.97, "hole_barrier_eV": 2.18, "interface_energy_J_per_m2": 2.17, "rough_electron_barrier_at_the_opposite_face_eV": 1.12, "k_mesh": [6, 4, 1], "largest_force_eV_per_angstrom": 0.08, "relaxation_settled": true, "thickest_mixed_layer_angstrom": 0.0, "contact_atoms": 42, "contact_atoms_over_3.6_angstrom_from_the_semiconductors": 28, "structure_from_the_learned_potential": {"lattice_angstrom": [[4.783, 2.761, 0.0], [-3.188, 5.523, 0.0], [2.41, 1.229, 36.904]], "species": ["Ni", "Ni", "W", "W", "Ni", "Ni", "Ni", "Ni", "Ni", "Ni", "Ni", "Ni", "Ni", "Ga", "Ga", "Ga", "Ga", "N", "N", "N", "N", "Ga", "Ga", "Ga", "Ga", "N", "N", "N", "N", "Ga", "Ga", "Ga", "Ga", "N", "N", "N", "N", "Ga", "Ga", "Ga", "Ga", "N", "N", "N", "N", "Ga", "Ga", "Ga", "Ga", "N", "N", "N", "N", "Ga", "Ga", "Ga", "Ga", "N", "N", "N", "N", "Ga", "Ga", "Ga", "Ga", "N", "N", "N", "N", "Ga", "Ga", "Ga", "Ga", "N", "N", "N", "N", "Ga", "Ga", "Ga", "Ga", "N", "N", "N", "N", "Ni", "Ni", "W", "W", "Ni", "Ni", "Ni", "Ni", "Ni", "Ni", "Ni", "W", "W", "Ni", "Ni", "Ni", "Ni", "Ni", "Ni", "Ni", "Ni", "W", "W", "Ni", "Ni", "Ni", "Ni", "Ni", "Ni"], "cartesian_positions_angstrom": [[-0.012, 2.814, -15.582], [0.787, 6.955, -15.568], [2.409, 5.241, -14.962], [1.61, 1.078, -14.963], [4.022, 3.505, -14.356], [0.017, 4.888, -14.32], [1.631, 3.178, -13.75], [-2.339, 4.581, -13.689], [-0.679, 2.929, -13.116], [0.094, 6.978, -13.083], [1.709, 5.335, -12.603], [0.968, 1.167, -12.548], [3.339, 3.624, -12.144], [-0.018, 5.57, -10.837], [1.537, 2.778, -10.767], [-1.559, 2.797, -10.684], [1.643, 8.188, -10.638], [1.598, 0.923, -10.057], [3.19, 3.655, -10.061], [-0.002, 3.742, -10.076], [1.599, 6.396, -10.016], [0.001, 3.698, -8.105], [1.597, 0.923, -8.084], [1.591, 6.42, -8.063], [3.19, 3.672, -8.082], [-3.186, 5.513, -7.471], [1.588, 2.765, -7.476], [-1.582, 2.752, -7.472], [-0.008, 5.522, -7.452], [-1.588, 2.759, -5.504], [-0.002, 5.522, -5.495], [0.001, -0.002, -5.503], [1.592, 2.763, -5.506], [1.597, 6.44, -4.879], [-1.596, 6.445, -4.877], [3.188, 3.679, -4.879], [0.0, 3.68, -4.875], [1.594, 6.443, -2.917], [-1.594, 6.443, -2.917], [3.188, 3.682, -2.917], [0.0, 3.682, -2.917], [-1.594, 2.761, -2.277], [0.0, 5.522, -2.277], [0.0, 0.0, -2.277], [1.594, 2.761, -2.277], [-1.594, 2.761, -0.32], [0.0, 5.522, -0.32], [0.0, 0.0, -0.32], [1.594, 2.761, -0.32], [1.594, 6.443, 0.32], [-1.594, 6.443, 0.32], [3.188, 3.682, 0.32], [0.0, 3.682, 0.32], [1.594, 6.443, 2.277], [-1.594, 6.443, 2.277], [3.188, 3.682, 2.277], [0.0, 3.682, 2.277], [-1.594, 2.761, 2.917], [0.0, 5.522, 2.917], [0.0, 0.0, 2.917], [1.594, 2.761, 2.917], [-1.596, 2.766, 4.862], [0.004, 5.522, 4.856], [-0.002, 0.002, 4.866], [1.597, 2.766, 4.868], [1.59, 6.442, 5.517], [-1.586, 6.439, 5.5], [3.19, 3.691, 5.517], [-0.004, 3.686, 5.511], [-1.575, 6.428, 7.436], [-0.012, 3.689, 7.453], [1.588, 6.443, 7.462], [3.188, 3.704, 7.466], [1.58, 2.75, 8.048], [-3.178, 5.527, 8.073], [-1.602, 2.792, 8.135], [0.012, 5.513, 8.157], [1.611, 2.7, 9.966], [0.028, 0.071, 10.002], [3.157, 5.553, 10.099], [-0.006, 5.5, 10.128], [3.168, 3.695, 10.486], [-1.576, 6.429, 10.71], [1.573, 6.523, 10.771], [0.023, 3.624, 10.777], [2.834, 3.345, 12.266], [1.854, 1.109, 12.689], [0.366, 3.075, 12.708], [1.228, 7.032, 12.701], [2.845, 5.41, 13.363], [0.429, 5.146, 13.888], [-0.287, 0.971, 13.913], [-1.874, 4.804, 14.431], [2.092, 3.386, 14.507], [-0.273, 3.123, 15.159], [0.526, 7.264, 15.176], [2.148, 5.539, 15.777], [1.365, 1.372, 15.728], [-0.219, 5.2, 16.372], [3.775, 3.826, 16.379], [1.398, 3.502, 16.994], [-2.586, 4.892, 17.005], [3.037, 1.814, 17.614], [-0.948, 3.2, 17.615], [1.456, 5.641, 18.229], [0.665, 1.503, 18.212], [3.083, 3.932, 18.851], [-0.907, 5.313, 18.858], [0.717, 3.587, 19.459], [1.514, 7.731, 19.461], [2.324, 1.905, 20.105], [-1.661, 3.289, 20.116], [0.786, 5.719, 20.686], [-0.011, 1.584, 20.684]]}, "structure_relaxed_in_r2scan": {"lattice_angstrom": [[4.783, 2.761, 0.0], [-3.188, 5.523, 0.0], [2.474, 1.243, 36.956]], "species": ["Ni", "Ni", "W", "W", "Ni", "Ni", "Ni", "Ni", "Ni", "Ni", "Ni", "Ni", "Ni", "Ga", "Ga", "Ga", "Ga", "N", "N", "N", "N", "Ga", "Ga", "Ga", "Ga", "N", "N", "N", "N", "Ga", "Ga", "Ga", "Ga", "N", "N", "N", "N", "Ga", "Ga", "Ga", "Ga", "N", "N", "N", "N", "Ga", "Ga", "Ga", "Ga", "N", "N", "N", "N", "Ga", "Ga", "Ga", "Ga", "N", "N", "N", "N", "Ga", "Ga", "Ga", "Ga", "N", "N", "N", "N", "Ga", "Ga", "Ga", "Ga", "N", "N", "N", "N", "Ga", "Ga", "Ga", "Ga", "N", "N", "N", "N", "Ni", "Ni", "W", "W", "Ni", "Ni", "Ni", "Ni", "Ni", "Ni", "Ni", "W", "W", "Ni", "Ni", "Ni", "Ni", "Ni", "Ni", "Ni", "Ni", "W", "W", "Ni", "Ni", "Ni", "Ni", "Ni", "Ni"], "cartesian_positions_angstrom": [[-0.066, 2.775, -15.612], [0.742, 6.918, -15.597], [2.36, 5.182, -15.001], [1.572, 1.019, -15.021], [3.984, 3.46, -14.387], [-0.028, 4.839, -14.338], [1.581, 3.122, -13.781], [-2.379, 4.529, -13.711], [-0.718, 2.874, -13.137], [0.058, 6.916, -13.099], [1.679, 5.275, -12.635], [0.935, 1.14, -12.604], [3.311, 3.563, -12.173], [0.0, 5.61, -10.843], [1.539, 2.78, -10.793], [-1.567, 2.806, -10.74], [1.652, 8.23, -10.647], [1.617, 0.945, -10.032], [3.192, 3.682, -10.049], [-0.0, 3.755, -10.093], [1.616, 6.433, -10.01], [0.005, 3.709, -8.134], [1.606, 0.936, -8.089], [1.602, 6.436, -8.078], [3.194, 3.684, -8.102], [-3.181, 5.528, -7.457], [1.592, 2.78, -7.465], [-1.574, 2.764, -7.464], [0.003, 5.53, -7.446], [-1.586, 2.763, -5.512], [0.001, 5.525, -5.502], [0.002, 0.003, -5.507], [1.593, 2.769, -5.512], [1.6, 6.445, -4.869], [-1.593, 6.45, -4.868], [3.19, 3.684, -4.869], [0.002, 3.685, -4.864], [1.594, 6.443, -2.917], [-1.594, 6.443, -2.917], [3.188, 3.682, -2.917], [0.0, 3.682, -2.917], [-1.594, 2.761, -2.277], [0.0, 5.522, -2.277], [0.0, 0.0, -2.277], [1.594, 2.761, -2.277], [-1.594, 2.761, -0.32], [0.0, 5.522, -0.32], [0.0, 0.0, -0.32], [1.594, 2.761, -0.32], [1.594, 6.443, 0.32], [-1.594, 6.443, 0.32], [3.188, 3.682, 0.32], [0.0, 3.682, 0.32], [1.594, 6.443, 2.277], [-1.594, 6.443, 2.277], [3.188, 3.682, 2.277], [0.0, 3.682, 2.277], [-1.594, 2.761, 2.917], [0.0, 5.522, 2.917], [0.0, 0.0, 2.917], [1.594, 2.761, 2.917], [-1.596, 2.769, 4.87], [0.004, 5.526, 4.864], [-0.001, 0.006, 4.875], [1.597, 2.769, 4.876], [1.591, 6.448, 5.511], [-1.585, 6.445, 5.498], [3.191, 3.695, 5.514], [-0.002, 3.691, 5.504], [-1.571, 6.44, 7.447], [-0.007, 3.7, 7.458], [1.592, 6.454, 7.468], [3.191, 3.712, 7.475], [1.584, 2.763, 8.046], [-3.173, 5.539, 8.071], [-1.598, 2.799, 8.12], [0.016, 5.524, 8.145], [1.612, 2.72, 9.984], [0.025, 0.09, 10.017], [3.155, 5.565, 10.1], [-0.009, 5.508, 10.136], [3.169, 3.71, 10.5], [-1.572, 6.448, 10.703], [1.571, 6.539, 10.755], [0.016, 3.638, 10.762], [2.811, 3.318, 12.284], [1.864, 1.107, 12.693], [0.318, 3.097, 12.712], [1.225, 6.994, 12.688], [2.839, 5.345, 13.396], [0.418, 5.138, 13.891], [-0.284, 0.955, 13.905], [-1.892, 4.774, 14.409], [2.056, 3.356, 14.507], [-0.293, 3.095, 15.157], [0.51, 7.252, 15.146], [2.129, 5.529, 15.788], [1.349, 1.345, 15.732], [-0.227, 5.174, 16.374], [3.755, 3.805, 16.375], [1.395, 3.483, 17.001], [-2.586, 4.874, 17.002], [3.021, 1.786, 17.614], [-0.97, 3.169, 17.621], [1.45, 5.612, 18.246], [0.659, 1.477, 18.221], [3.079, 3.906, 18.861], [-0.91, 5.291, 18.861], [0.709, 3.558, 19.482], [1.512, 7.702, 19.472], [2.334, 1.88, 20.127], [-1.644, 3.272, 20.13], [0.78, 5.679, 20.705], [-0.01, 1.546, 20.702]]}}, {"contact_face": "(110)", "contact_strains_percent": [4.9, -5.0], "area_angstrom2": 70.4, "formula": "Ga73N73Ni59W15", "electron_barrier_eV": 1.7, "hole_barrier_eV": 1.45, "interface_energy_J_per_m2": 2.46, "rough_electron_barrier_at_the_opposite_face_eV": 0.98, "k_mesh": [4, 2, 1], "largest_force_eV_per_angstrom": 0.078, "relaxation_settled": true, "thickest_mixed_layer_angstrom": 0.1, "contact_atoms": 74, "contact_atoms_over_3.6_angstrom_from_the_semiconductors": 43, "structure_from_the_learned_potential": {"lattice_angstrom": [[6.377, 0.0, 0.0], [0.0, 11.045, 0.0], [-2.71, 2.78, 36.182]], "species": ["Ni", "Ni", "Ni", "Ni", "Ni", "Ni", "Ni", "Ni", "Ni", "Ni", "W", "W", "W", "W", "W", "Ni", "Ni", "Ni", "Ni", "Ni", "N", "Ni", "Ni", "Ni", "Ni", "Ga", "Ga", "Ga", "Ga", "N", "Ga", "Ga", "Ga", "Ga", "N", "N", "N", "N", "N", "N", "N", "Ga", "Ga", "Ga", "Ga", "Ga", "Ga", "Ga", "Ga", "N", "N", "N", "N", "N", "N", "N", "N", "Ga", "Ga", "Ga", "Ga", "Ga", "Ga", "Ga", "Ga", "Ga", "N", "N", "N", "N", "N", "N", "N", "N", "Ga", "Ga", "Ga", "Ga", "Ga", "Ga", "Ga", "Ga", "N", "N", "N", "N", "N", "N", "N", "N", "Ga", "Ga", "Ga", "Ga", "Ga", "Ga", "Ga", "Ga", "N", "N", "N", "N", "N", "N", "N", "N", "Ga", "Ga", "Ga", "Ga", "Ga", "Ga", "Ga", "Ga", "N", "N", "N", "N", "N", "N", "N", "N", "Ga", "Ga", "Ga", "Ga", "Ga", "Ga", "Ga", "Ga", "N", "N", "N", "N", "N", "N", "N", "N", "Ga", "Ga", "Ga", "Ga", "Ga", "Ga", "Ga", "Ga", "N", "N", "N", "N", "N", "N", "N", "N", "Ga", "Ga", "Ga", "Ga", "Ga", "Ga", "Ga", "Ga", "N", "N", "N", "N", "N", "N", "N", "N", "Ni", "Ni", "Ni", "Ni", "Ni", "Ni", "Ni", "Ni", "Ni", "Ni", "W", "W", "W", "W", "W", "Ni", "Ni", "Ni", "Ni", "Ni", "Ni", "Ni", "Ni", "Ni", "Ni", "Ni", "Ni", "Ni", "Ni", "Ni", "Ni", "Ni", "Ni", "Ni", "Ni", "W", "W", "W", "W", "W", "Ni", "Ni", "Ni", "Ni", "Ni", "Ni", "Ni", "Ni", "Ni", "Ni"], "cartesian_positions_angstrom": [[5.936, 2.115, -15.884], [2.15, 10.911, -15.864], [0.785, 6.517, -15.792], [4.615, 8.641, -15.811], [3.325, 4.276, -15.778], [5.603, 4.459, -15.035], [0.492, 8.937, -15.009], [4.433, 0.026, -15.057], [3.043, 6.69, -14.954], [1.83, 2.307, -14.969], [0.319, 0.332, -14.389], [4.196, 2.502, -14.201], [2.855, 9.17, -14.159], [5.43, 6.863, -14.026], [1.457, 4.911, -13.94], [3.853, 4.941, -13.334], [2.848, 0.474, -13.36], [0.023, 2.858, -13.357], [5.097, 9.289, -13.3], [1.299, 7.494, -13.224], [0.248, 5.878, -12.701], [3.602, 7.362, -12.648], [0.992, 9.874, -12.642], [2.449, 3.079, -12.689], [5.167, 0.743, -12.533], [1.137, 1.229, -12.105], [4.797, 2.757, -10.896], [3.236, 5.502, -10.875], [3.161, 10.977, -10.852], [3.29, 3.708, -10.016], [4.8, 8.283, -10.808], [0.03, 5.57, -10.744], [1.676, 8.213, -10.796], [6.268, 10.905, -10.472], [4.7, 0.915, -10.079], [4.809, 6.439, -10.104], [6.32, 3.729, -10.065], [1.656, 6.39, -10.075], [1.544, 0.927, -10.023], [3.203, 9.21, -10.064], [0.033, 9.082, -10.024], [1.624, 2.919, -10.422], [4.785, 6.446, -8.135], [6.342, 3.707, -8.083], [1.622, 6.425, -8.121], [3.192, 9.202, -8.117], [4.744, 0.926, -8.083], [0.011, 9.145, -8.058], [1.582, 0.916, -8.041], [1.591, 2.78, -7.494], [6.352, 11.025, -7.489], [4.791, 2.747, -7.441], [6.382, 5.538, -7.475], [3.209, 5.529, -7.454], [3.172, 11.038, -7.459], [4.773, 8.272, -7.465], [1.616, 8.262, -7.463], [3.232, 3.702, -8.057], [0.003, 5.531, -5.513], [1.604, 8.276, -5.506], [-0.008, -0.008, -5.508], [1.592, 2.77, -5.511], [3.196, 5.529, -5.5], [4.78, 8.278, -5.506], [3.184, -0.006, -5.495], [4.786, 2.757, -5.484], [4.788, 6.442, -4.871], [6.379, 9.198, -4.882], [4.779, 0.913, -4.874], [6.378, 3.687, -4.877], [1.597, 6.439, -4.873], [3.19, 9.202, -4.873], [1.586, 0.924, -4.887], [3.188, 3.681, -4.877], [4.783, 6.443, -2.917], [6.377, 9.204, -2.917], [4.783, 0.92, -2.917], [6.377, 3.682, -2.917], [1.594, 6.443, -2.917], [3.188, 9.204, -2.917], [1.594, 0.92, -2.917], [3.188, 3.682, -2.917], [0.0, 5.522, -2.277], [1.594, 8.284, -2.277], [0.0, 0.0, -2.277], [1.594, 2.761, -2.277], [3.188, 5.522, -2.277], [4.783, 8.284, -2.277], [3.188, 0.0, -2.277], [4.783, 2.761, -2.277], [0.0, 5.522, -0.32], [1.594, 8.284, -0.32], [0.0, 0.0, -0.32], [1.594, 2.761, -0.32], [3.188, 5.522, -0.32], [4.783, 8.284, -0.32], [3.188, 0.0, -0.32], [4.783, 2.761, -0.32], [4.783, 6.443, 0.32], [6.377, 9.204, 0.32], [4.783, 0.92, 0.32], [6.377, 3.682, 0.32], [1.594, 6.443, 0.32], [3.188, 9.204, 0.32], [1.594, 0.92, 0.32], [3.188, 3.682, 0.32], [4.783, 6.443, 2.277], [6.377, 9.204, 2.277], [4.783, 0.92, 2.277], [6.377, 3.682, 2.277], [1.594, 6.443, 2.277], [3.188, 9.204, 2.277], [1.594, 0.92, 2.277], [3.188, 3.682, 2.277], [0.0, 5.522, 2.917], [1.594, 8.284, 2.917], [0.0, 0.0, 2.917], [1.594, 2.761, 2.917], [3.188, 5.522, 2.917], [4.783, 8.284, 2.917], [3.188, 0.0, 2.917], [4.783, 2.761, 2.917], [0.002, 5.52, 4.868], [1.6, 8.292, 4.866], [0.003, 0.006, 4.868], [1.591, 2.758, 4.873], [3.185, 5.524, 4.868], [4.79, 8.289, 4.867], [3.188, 0.003, 4.877], [4.777, 2.765, 4.868], [4.782, 6.445, 5.491], [6.384, 9.212, 5.508], [4.785, 0.924, 5.506], [6.371, 3.677, 5.506], [1.592, 6.453, 5.497], [3.197, 9.203, 5.511], [1.591, 0.919, 5.524], [3.182, 3.682, 5.512], [4.789, 6.441, 7.434], [1.587, 6.469, 7.446], [4.787, 0.93, 7.457], [0.02, 9.225, 7.461], [6.363, 3.662, 7.461], [3.215, 9.2, 7.466], [3.169, 3.68, 7.471], [1.58, 0.92, 7.49], [0.003, 5.513, 8.043], [3.18, 5.543, 8.057], [3.198, 0.002, 8.069], [4.823, 8.274, 8.09], [1.607, 8.31, 8.111], [4.758, 2.758, 8.117], [1.578, 2.759, 8.115], [6.355, 0.001, 8.145], [0.012, 5.484, 9.983], [3.15, 5.589, 9.996], [3.236, 11.035, 10.006], [4.895, 8.232, 10.04], [1.652, 8.348, 10.086], [4.712, 2.756, 10.097], [1.56, 2.752, 10.098], [6.337, 0.006, 10.139], [1.611, 0.877, 10.59], [4.805, 6.392, 10.616], [3.307, 9.19, 10.602], [1.54, 6.487, 10.611], [3.122, 3.745, 10.629], [6.322, 3.668, 10.64], [4.743, 0.937, 10.793], [0.045, 9.218, 10.834], [4.14, 9.362, 12.275], [0.829, 6.973, 12.314], [3.132, 4.462, 12.351], [1.916, 0.535, 12.366], [4.991, 5.869, 12.42], [6.11, 3.649, 12.479], [4.418, 0.798, 12.716], [0.245, 9.492, 12.796], [2.992, 7.177, 13.158], [1.722, 2.748, 13.301], [1.27, 5.224, 13.849], [0.145, 0.902, 13.865], [2.536, 9.636, 13.877], [5.226, 7.646, 13.908], [4.087, 2.989, 13.904], [4.893, 10.03, 14.572], [3.713, 5.399, 14.59], [1.141, 7.714, 14.665], [2.593, 0.979, 14.654], [6.308, 3.303, 14.815], [0.788, 10.14, 15.479], [5.946, 5.77, 15.506], [3.423, 7.91, 15.542], [2.243, 3.508, 15.541], [4.788, 1.275, 15.559], [5.708, 8.18, 16.312], [0.731, 1.475, 16.266], [1.901, 5.924, 16.249], [3.152, 10.298, 16.289], [4.494, 3.734, 16.309], [4.179, 6.153, 17.147], [5.449, 10.553, 17.154], [0.398, 3.96, 17.14], [1.616, 8.368, 17.132], [2.98, 1.705, 17.113], [0.114, 6.401, 17.951], [1.398, 10.779, 17.953], [2.688, 4.185, 17.917], [3.926, 8.585, 17.986], [5.296, 1.958, 17.914], [6.249, 8.826, 18.785], [1.218, 2.18, 18.722], [2.409, 6.633, 18.736], [3.706, 11.028, 18.759], [5.012, 4.416, 18.746], [4.721, 6.869, 19.65], [5.989, 0.21, 19.612], [0.906, 4.64, 19.591], [2.148, 9.045, 19.649], [3.493, 2.401, 19.505]]}, "structure_relaxed_in_r2scan": {"lattice_angstrom": [[6.377, 0.0, 0.0], [0.0, 11.045, 0.0], [-2.737, 2.746, 36.19]], "species": ["Ni", "Ni", "Ni", "Ni", "Ni", "Ni", "Ni", "Ni", "Ni", "Ni", "W", "W", "W", "W", "W", "Ni", "Ni", "Ni", "Ni", "Ni", "N", "Ni", "Ni", "Ni", "Ni", "Ga", "Ga", "Ga", "Ga", "N", "Ga", "Ga", "Ga", "Ga", "N", "N", "N", "N", "N", "N", "N", "Ga", "Ga", "Ga", "Ga", "Ga", "Ga", "Ga", "Ga", "N", "N", "N", "N", "N", "N", "N", "N", "Ga", "Ga", "Ga", "Ga", "Ga", "Ga", "Ga", "Ga", "Ga", "N", "N", "N", "N", "N", "N", "N", "N", "Ga", "Ga", "Ga", "Ga", "Ga", "Ga", "Ga", "Ga", "N", "N", "N", "N", "N", "N", "N", "N", "Ga", "Ga", "Ga", "Ga", "Ga", "Ga", "Ga", "Ga", "N", "N", "N", "N", "N", "N", "N", "N", "Ga", "Ga", "Ga", "Ga", "Ga", "Ga", "Ga", "Ga", "N", "N", "N", "N", "N", "N", "N", "N", "Ga", "Ga", "Ga", "Ga", "Ga", "Ga", "Ga", "Ga", "N", "N", "N", "N", "N", "N", "N", "N", "Ga", "Ga", "Ga", "Ga", "Ga", "Ga", "Ga", "Ga", "N", "N", "N", "N", "N", "N", "N", "N", "Ga", "Ga", "Ga", "Ga", "Ga", "Ga", "Ga", "Ga", "N", "N", "N", "N", "N", "N", "N", "N", "Ni", "Ni", "Ni", "Ni", "Ni", "Ni", "Ni", "Ni", "Ni", "Ni", "W", "W", "W", "W", "W", "Ni", "Ni", "Ni", "Ni", "Ni", "Ni", "Ni", "Ni", "Ni", "Ni", "Ni", "Ni", "Ni", "Ni", "Ni", "Ni", "Ni", "Ni", "Ni", "Ni", "W", "W", "W", "W", "W", "Ni", "Ni", "Ni", "Ni", "Ni", "Ni", "Ni", "Ni", "Ni", "Ni"], "cartesian_positions_angstrom": [[5.953, 2.133, -15.871], [2.188, 10.924, -15.86], [0.826, 6.546, -15.797], [4.662, 8.65, -15.814], [3.336, 4.295, -15.77], [5.618, 4.456, -15.042], [0.542, 8.971, -15.033], [4.469, 0.04, -15.056], [3.091, 6.711, -14.967], [1.867, 2.336, -14.954], [0.355, 0.338, -14.413], [4.21, 2.508, -14.214], [2.903, 9.18, -14.188], [5.46, 6.879, -14.06], [1.46, 4.944, -13.968], [3.833, 4.98, -13.348], [2.878, 0.491, -13.364], [0.059, 2.877, -13.362], [5.146, 9.269, -13.29], [1.331, 7.487, -13.254], [0.264, 5.894, -12.716], [3.63, 7.398, -12.657], [1.085, 9.879, -12.675], [2.494, 3.13, -12.64], [5.173, 0.773, -12.59], [1.152, 1.233, -12.137], [4.793, 2.725, -10.896], [3.238, 5.502, -10.892], [3.156, 10.991, -10.846], [3.276, 3.694, -10.036], [4.786, 8.309, -10.814], [0.033, 5.587, -10.752], [1.655, 8.23, -10.827], [6.264, 10.894, -10.527], [4.708, 0.903, -10.054], [4.803, 6.447, -10.114], [6.308, 3.74, -10.08], [1.657, 6.4, -10.087], [1.538, 0.923, -10.017], [3.19, 9.217, -10.059], [0.018, 9.084, -10.007], [1.596, 2.896, -10.418], [4.778, 6.449, -8.149], [6.33, 3.711, -8.098], [1.617, 6.43, -8.138], [3.181, 9.202, -8.12], [4.744, 0.916, -8.087], [0.002, 9.146, -8.063], [1.57, 0.909, -8.045], [1.58, 2.78, -7.497], [6.347, 11.022, -7.473], [4.784, 2.747, -7.447], [6.376, 5.541, -7.48], [3.203, 5.525, -7.465], [3.164, 11.04, -7.451], [4.763, 8.271, -7.461], [1.609, 8.261, -7.458], [3.222, 3.696, -8.075], [-0.001, 5.533, -5.518], [1.599, 8.274, -5.507], [-0.013, -0.009, -5.504], [1.587, 2.771, -5.515], [3.192, 5.528, -5.51], [4.774, 8.277, -5.509], [3.179, -0.006, -5.496], [4.782, 2.758, -5.492], [4.783, 6.441, -4.871], [6.375, 9.197, -4.878], [4.775, 0.917, -4.872], [6.374, 3.688, -4.879], [1.595, 6.438, -4.873], [3.185, 9.202, -4.87], [1.582, 0.926, -4.884], [3.184, 3.682, -4.88], [4.783, 6.443, -2.917], [6.377, 9.204, -2.917], [4.783, 0.92, -2.917], [6.377, 3.682, -2.917], [1.594, 6.443, -2.917], [3.188, 9.204, -2.917], [1.594, 0.92, -2.917], [3.188, 3.682, -2.917], [0.0, 5.522, -2.277], [1.594, 8.284, -2.277], [0.0, 0.0, -2.277], [1.594, 2.761, -2.277], [3.188, 5.522, -2.277], [4.783, 8.284, -2.277], [3.188, 0.0, -2.277], [4.783, 2.761, -2.277], [0.0, 5.522, -0.32], [1.594, 8.284, -0.32], [0.0, 0.0, -0.32], [1.594, 2.761, -0.32], [3.188, 5.522, -0.32], [4.783, 8.284, -0.32], [3.188, 0.0, -0.32], [4.783, 2.761, -0.32], [4.783, 6.443, 0.32], [6.377, 9.204, 0.32], [4.783, 0.92, 0.32], [6.377, 3.682, 0.32], [1.594, 6.443, 0.32], [3.188, 9.204, 0.32], [1.594, 0.92, 0.32], [3.188, 3.682, 0.32], [4.783, 6.443, 2.277], [6.377, 9.204, 2.277], [4.783, 0.92, 2.277], [6.377, 3.682, 2.277], [1.594, 6.443, 2.277], [3.188, 9.204, 2.277], [1.594, 0.92, 2.277], [3.188, 3.682, 2.277], [0.0, 5.522, 2.917], [1.594, 8.284, 2.917], [0.0, 0.0, 2.917], [1.594, 2.761, 2.917], [3.188, 5.522, 2.917], [4.783, 8.284, 2.917], [3.188, 0.0, 2.917], [4.783, 2.761, 2.917], [0.001, 5.524, 4.87], [1.6, 8.296, 4.868], [0.001, 0.01, 4.87], [1.59, 2.763, 4.876], [3.185, 5.528, 4.87], [4.79, 8.293, 4.868], [3.187, 0.007, 4.878], [4.776, 2.769, 4.871], [4.783, 6.45, 5.489], [6.384, 9.216, 5.506], [4.784, 0.93, 5.505], [6.37, 3.682, 5.506], [1.592, 6.457, 5.496], [3.198, 9.209, 5.508], [1.591, 0.924, 5.522], [3.181, 3.688, 5.511], [4.791, 6.447, 7.434], [1.589, 6.475, 7.447], [4.784, 0.937, 7.458], [0.019, 9.23, 7.46], [6.36, 3.671, 7.464], [3.214, 9.209, 7.464], [3.167, 3.687, 7.472], [1.58, 0.926, 7.489], [0.005, 5.523, 8.049], [3.183, 5.55, 8.061], [3.197, 0.009, 8.074], [4.821, 8.28, 8.084], [1.61, 8.316, 8.106], [4.756, 2.766, 8.119], [1.576, 2.767, 8.114], [6.355, 0.009, 8.137], [0.011, 5.498, 9.993], [3.155, 5.601, 10.001], [3.23, 11.05, 10.017], [4.885, 8.247, 10.035], [1.645, 8.362, 10.08], [4.713, 2.766, 10.101], [1.548, 2.762, 10.097], [6.334, 0.018, 10.131], [1.602, 0.894, 10.596], [4.805, 6.409, 10.624], [3.299, 9.204, 10.611], [1.549, 6.5, 10.612], [3.116, 3.752, 10.632], [6.319, 3.686, 10.644], [4.747, 0.949, 10.786], [0.039, 9.229, 10.8], [4.14, 9.351, 12.287], [0.854, 6.973, 12.316], [3.142, 4.45, 12.353], [1.921, 0.517, 12.372], [4.996, 5.893, 12.436], [6.094, 3.654, 12.499], [4.421, 0.811, 12.717], [0.252, 9.48, 12.788], [2.995, 7.163, 13.18], [1.719, 2.734, 13.274], [1.276, 5.205, 13.882], [0.155, 0.887, 13.891], [2.541, 9.607, 13.91], [5.251, 7.667, 13.935], [4.098, 3.003, 13.934], [4.874, 10.018, 14.581], [3.709, 5.385, 14.602], [1.147, 7.682, 14.678], [2.586, 0.95, 14.637], [6.311, 3.281, 14.82], [0.784, 10.116, 15.45], [5.944, 5.74, 15.504], [3.436, 7.894, 15.536], [2.246, 3.484, 15.529], [4.783, 1.262, 15.534], [5.719, 8.146, 16.332], [0.722, 1.449, 16.279], [1.899, 5.911, 16.268], [3.154, 10.29, 16.301], [4.505, 3.714, 16.328], [4.186, 6.146, 17.151], [5.463, 10.547, 17.151], [0.412, 3.942, 17.143], [1.628, 8.356, 17.127], [2.985, 1.692, 17.106], [0.113, 6.374, 17.959], [1.404, 10.757, 17.953], [2.692, 4.172, 17.924], [3.93, 8.578, 17.975], [5.29, 1.947, 17.913], [6.248, 8.803, 18.784], [1.204, 2.147, 18.728], [2.401, 6.621, 18.749], [3.698, 11.01, 18.756], [5.005, 4.396, 18.765], [4.704, 6.867, 19.637], [5.997, 0.199, 19.592], [0.909, 4.624, 19.591], [2.154, 9.012, 19.637], [3.491, 2.391, 19.498]]}}, {"contact_face": "(110)", "contact_strains_percent": [-0.9, -5.7], "area_angstrom2": 52.8, "formula": "Ga54N54Ni44W12", "electron_barrier_eV": 0.72, "hole_barrier_eV": 2.44, "interface_energy_J_per_m2": 2.35, "rough_electron_barrier_at_the_opposite_face_eV": 1.3, "k_mesh": [4, 4, 1], "largest_force_eV_per_angstrom": 0.096, "relaxation_settled": true, "thickest_mixed_layer_angstrom": 0.0, "contact_atoms": 56, "contact_atoms_over_3.6_angstrom_from_the_semiconductors": 36, "structure_from_the_learned_potential": {"lattice_angstrom": [[-3.188, 5.523, 0.0], [-6.377, -5.523, 0.0], [-0.84, -1.602, 35.698]], "species": ["W", "W", "W", "W", "Ni", "Ni", "Ni", "Ni", "Ni", "Ni", "Ni", "Ni", "Ni", "Ni", "Ni", "Ga", "Ga", "Ga", "Ga", "Ga", "Ga", "N", "N", "N", "N", "N", "N", "Ga", "Ga", "Ga", "Ga", "Ga", "Ga", "N", "N", "N", "N", "N", "N", "Ga", "Ga", "Ga", "Ga", "Ga", "Ga", "N", "N", "N", "N", "N", "N", "Ga", "Ga", "Ga", "Ga", "Ga", "Ga", "N", "N", "N", "N", "N", "N", "Ga", "Ga", "Ga", "Ga", "Ga", "Ga", "N", "N", "N", "N", "N", "N", "Ga", "Ga", "Ga", "Ga", "Ga", "Ga", "N", "N", "N", "N", "N", "N", "Ga", "Ga", "Ga", "Ga", "Ga", "Ga", "N", "N", "N", "N", "N", "N", "Ga", "Ga", "Ga", "Ga", "Ga", "Ga", "N", "N", "N", "N", "N", "N", "Ga", "Ga", "Ga", "Ga", "Ga", "Ga", "N", "N", "N", "N", "N", "N", "Ni", "W", "W", "W", "Ni", "W", "Ni", "Ni", "Ni", "Ni", "Ni", "Ni", "Ni", "Ni", "Ni", "Ni", "Ni", "Ni", "Ni", "Ni", "Ni", "W", "W", "W", "W", "Ni", "Ni", "Ni", "Ni", "Ni", "Ni", "Ni", "Ni", "Ni", "Ni", "Ni", "Ni", "Ni", "Ni", "Ni", "Ni"], "cartesian_positions_angstrom": [[-6.073, -3.34, -14.785], [-2.907, 3.552, -14.766], [-2.893, -0.653, -14.642], [-6.022, 0.638, -14.583], [-8.34, 0.102, -13.924], [-5.058, 2.765, -13.861], [-1.926, 1.512, -13.906], [-5.075, -1.389, -13.688], [-4.065, -3.484, -13.059], [-0.95, -0.515, -13.084], [-7.34, -1.856, -13.09], [-4.056, 0.749, -12.969], [-6.342, -3.903, -12.468], [-3.145, 2.98, -12.379], [-3.097, -1.463, -12.304], [-4.813, -2.782, -10.773], [-4.848, 2.754, -10.724], [-6.381, 0.005, -10.784], [-7.853, -2.798, -10.708], [-3.194, 5.444, -10.727], [-3.198, 0.144, -10.658], [-3.17, 3.613, -10.088], [-3.228, -1.807, -10.084], [-7.974, 0.879, -10.068], [-4.846, 0.948, -10.038], [-6.34, -1.798, -10.043], [-1.558, 0.91, -9.999], [-7.971, 0.906, -8.099], [-3.198, -1.832, -8.098], [-3.179, 3.656, -8.093], [-6.365, -1.83, -8.083], [-4.807, 0.925, -8.072], [-1.578, 0.913, -8.056], [-4.79, 2.769, -7.474], [-4.78, -2.771, -7.475], [-3.199, 0.006, -7.47], [-3.179, 5.497, -7.464], [-7.958, -2.763, -7.459], [-6.383, -0.001, -7.447], [-6.379, 0.0, -5.493], [-4.785, 2.765, -5.504], [-4.78, -2.765, -5.508], [-3.191, 0.001, -5.503], [-7.966, -2.761, -5.499], [0.005, -0.008, -5.502], [-7.974, 0.92, -4.872], [-3.191, -1.84, -4.877], [-6.372, -1.843, -4.873], [-4.783, 0.923, -4.875], [-3.189, 3.676, -4.874], [-1.592, 0.917, -4.878], [-7.971, 0.92, -2.917], [-3.188, -1.841, -2.917], [-6.377, -1.841, -2.917], [-4.783, 0.92, -2.917], [-3.188, 3.682, -2.917], [-1.594, 0.92, -2.917], [-6.377, 0.0, -2.277], [-4.783, 2.761, -2.277], [-4.783, -2.761, -2.277], [-3.188, 0.0, -2.277], [-7.971, -2.761, -2.277], [0.0, 0.0, -2.277], [-6.377, 0.0, -0.32], [-4.783, 2.761, -0.32], [-4.783, -2.761, -0.32], [-3.188, 0.0, -0.32], [-7.971, -2.761, -0.32], [0.0, 0.0, -0.32], [-7.971, 0.92, 0.32], [-3.188, -1.841, 0.32], [-6.377, -1.841, 0.32], [-4.783, 0.92, 0.32], [-3.188, 3.682, 0.32], [-1.594, 0.92, 0.32], [-7.971, 0.92, 2.277], [-3.188, -1.841, 2.277], [-6.377, -1.841, 2.277], [-4.783, 0.92, 2.277], [-3.188, 3.682, 2.277], [-1.594, 0.92, 2.277], [-6.377, 0.0, 2.917], [-4.783, 2.761, 2.917], [-4.783, -2.761, 2.917], [-3.188, 0.0, 2.917], [-7.971, -2.761, 2.917], [0.0, 0.0, 2.917], [-6.375, 0.01, 4.86], [-4.784, 2.761, 4.857], [-4.784, -2.756, 4.862], [-3.184, 0.004, 4.855], [-7.973, -2.764, 4.851], [0.004, 0.004, 4.866], [-7.968, 0.927, 5.518], [-3.186, -1.834, 5.517], [-6.388, -1.835, 5.5], [-4.772, 0.923, 5.524], [-3.189, 3.674, 5.506], [-1.598, 0.924, 5.522], [-6.4, -1.82, 7.43], [-3.19, 3.66, 7.435], [-3.194, -1.824, 7.45], [-1.597, 0.921, 7.46], [-4.76, 0.919, 7.462], [-7.96, 0.936, 7.464], [-3.195, 5.499, 8.04], [-4.809, -2.717, 8.068], [-6.345, 0.009, 8.1], [-4.798, 2.765, 8.123], [-1.593, 2.757, 8.149], [-3.172, -0.003, 8.178], [-3.139, 5.44, 9.951], [-4.893, -2.714, 9.988], [-6.324, 0.074, 10.045], [-4.803, 2.798, 10.049], [-1.62, 2.76, 10.103], [-3.147, -0.048, 10.134], [-7.977, 0.955, 10.361], [-3.214, 3.656, 10.742], [-1.51, 0.877, 10.755], [-3.276, -1.908, 10.774], [-6.443, -1.74, 10.796], [-4.686, 0.967, 10.774], [-8.055, 0.868, 12.187], [-0.924, 0.568, 12.663], [-4.171, 1.487, 12.684], [-3.74, -2.396, 12.728], [-3.087, 3.845, 12.725], [-6.955, -1.321, 12.777], [-2.94, -0.314, 13.595], [-6.202, 0.929, 13.66], [-5.978, -3.224, 13.702], [-2.08, 1.998, 14.141], [-5.078, 3.14, 14.271], [-8.428, 0.065, 14.367], [-5.094, -1.061, 14.368], [-1.07, -0.243, 15.125], [-4.186, 1.085, 15.199], [-4.116, -3.125, 15.262], [-7.284, -1.776, 15.281], [-6.334, -3.813, 16.043], [-3.223, 3.25, 15.919], [-3.198, -0.98, 16.027], [-6.364, 0.34, 16.073], [-2.233, 1.17, 16.766], [-5.394, 2.495, 16.858], [-5.378, -1.708, 16.917], [-8.576, -0.316, 16.896], [-1.281, -0.903, 17.657], [-4.426, 0.43, 17.697], [-4.391, -3.768, 17.752], [-7.602, -2.36, 17.734], [-6.633, -4.375, 18.502], [-3.472, 2.586, 18.468], [-3.463, -1.617, 18.534], [-6.613, -0.293, 18.601], [-2.499, 0.528, 19.258], [-5.658, 1.858, 19.325], [-5.642, -2.352, 19.391], [-2.487, 4.63, 19.331], [-1.522, 2.613, 20.117], [-4.742, 4.013, 20.108], [-4.686, -0.2, 20.156], [-7.815, 1.136, 20.194]]}, "structure_relaxed_in_r2scan": {"lattice_angstrom": [[-3.188, 5.523, 0.0], [-6.377, -5.523, 0.0], [-0.879, -1.583, 35.752]], "species": ["W", "W", "W", "W", "Ni", "Ni", "Ni", "Ni", "Ni", "Ni", "Ni", "Ni", "Ni", "Ni", "Ni", "Ga", "Ga", "Ga", "Ga", "Ga", "Ga", "N", "N", "N", "N", "N", "N", "Ga", "Ga", "Ga", "Ga", "Ga", "Ga", "N", "N", "N", "N", "N", "N", "Ga", "Ga", "Ga", "Ga", "Ga", "Ga", "N", "N", "N", "N", "N", "N", "Ga", "Ga", "Ga", "Ga", "Ga", "Ga", "N", "N", "N", "N", "N", "N", "Ga", "Ga", "Ga", "Ga", "Ga", "Ga", "N", "N", "N", "N", "N", "N", "Ga", "Ga", "Ga", "Ga", "Ga", "Ga", "N", "N", "N", "N", "N", "N", "Ga", "Ga", "Ga", "Ga", "Ga", "Ga", "N", "N", "N", "N", "N", "N", "Ga", "Ga", "Ga", "Ga", "Ga", "Ga", "N", "N", "N", "N", "N", "N", "Ga", "Ga", "Ga", "Ga", "Ga", "Ga", "N", "N", "N", "N", "N", "N", "Ni", "W", "W", "W", "Ni", "W", "Ni", "Ni", "Ni", "Ni", "Ni", "Ni", "Ni", "Ni", "Ni", "Ni", "Ni", "Ni", "Ni", "Ni", "Ni", "W", "W", "W", "W", "Ni", "Ni", "Ni", "Ni", "Ni", "Ni", "Ni", "Ni", "Ni", "Ni", "Ni", "Ni", "Ni", "Ni", "Ni", "Ni"], "cartesian_positions_angstrom": [[-6.004, -3.345, -14.788], [-2.839, 3.576, -14.779], [-2.83, -0.621, -14.69], [-5.974, 0.69, -14.64], [-8.264, 0.106, -13.879], [-5.0, 2.785, -13.855], [-1.882, 1.542, -13.895], [-5.035, -1.346, -13.756], [-4.015, -3.417, -13.076], [-0.895, -0.465, -13.111], [-7.261, -1.843, -13.067], [-3.996, 0.791, -13.004], [-6.279, -3.891, -12.462], [-3.107, 3.054, -12.388], [-3.054, -1.39, -12.375], [-4.796, -2.784, -10.803], [-4.849, 2.762, -10.772], [-6.413, -0.011, -10.778], [-7.849, -2.807, -10.728], [-3.228, 5.424, -10.762], [-3.222, 0.142, -10.689], [-3.171, 3.603, -10.07], [-3.226, -1.808, -10.079], [-8.002, 0.871, -10.065], [-4.873, 0.953, -10.051], [-6.332, -1.811, -10.033], [-1.579, 0.904, -9.996], [-7.985, 0.904, -8.118], [-3.203, -1.834, -8.12], [-3.184, 3.652, -8.111], [-6.369, -1.833, -8.093], [-4.818, 0.93, -8.099], [-1.588, 0.911, -8.073], [-4.796, 2.77, -7.464], [-4.783, -2.773, -7.464], [-3.212, 0.006, -7.466], [-3.19, 5.494, -7.454], [-7.962, -2.766, -7.448], [-6.391, 0.0, -7.443], [-6.385, -0.001, -5.502], [-4.79, 2.763, -5.512], [-4.785, -2.767, -5.514], [-3.2, -0.001, -5.513], [-7.972, -2.764, -5.504], [-0.002, -0.011, -5.509], [-7.979, 0.918, -4.863], [-3.195, -1.842, -4.867], [-6.378, -1.844, -4.864], [-4.789, 0.922, -4.866], [-3.192, 3.674, -4.863], [-1.599, 0.913, -4.869], [-7.971, 0.92, -2.917], [-3.188, -1.841, -2.917], [-6.377, -1.841, -2.917], [-4.783, 0.92, -2.917], [-3.188, 3.682, -2.917], [-1.594, 0.92, -2.917], [-6.377, 0.0, -2.277], [-4.783, 2.761, -2.277], [-4.783, -2.761, -2.277], [-3.188, 0.0, -2.277], [-7.971, -2.761, -2.277], [0.0, 0.0, -2.277], [-6.377, 0.0, -0.32], [-4.783, 2.761, -0.32], [-4.783, -2.761, -0.32], [-3.188, 0.0, -0.32], [-7.971, -2.761, -0.32], [0.0, 0.0, -0.32], [-7.971, 0.92, 0.32], [-3.188, -1.841, 0.32], [-6.377, -1.841, 0.32], [-4.783, 0.92, 0.32], [-3.188, 3.682, 0.32], [-1.594, 0.92, 0.32], [-7.971, 0.92, 2.277], [-3.188, -1.841, 2.277], [-6.377, -1.841, 2.277], [-4.783, 0.92, 2.277], [-3.188, 3.682, 2.277], [-1.594, 0.92, 2.277], [-6.377, 0.0, 2.917], [-4.783, 2.761, 2.917], [-4.783, -2.761, 2.917], [-3.188, 0.0, 2.917], [-7.971, -2.761, 2.917], [0.0, 0.0, 2.917], [-6.377, 0.007, 4.871], [-4.785, 2.759, 4.868], [-4.786, -2.758, 4.873], [-3.186, 0.002, 4.864], [-7.975, -2.765, 4.861], [0.004, -0.0, 4.88], [-7.967, 0.927, 5.514], [-3.187, -1.836, 5.509], [-6.39, -1.837, 5.493], [-4.773, 0.921, 5.514], [-3.189, 3.671, 5.502], [-1.599, 0.922, 5.508], [-6.399, -1.821, 7.44], [-3.19, 3.657, 7.451], [-3.194, -1.826, 7.46], [-1.594, 0.919, 7.462], [-4.759, 0.918, 7.47], [-7.958, 0.937, 7.48], [-3.194, 5.501, 8.022], [-4.808, -2.715, 8.061], [-6.342, 0.008, 8.084], [-4.8, 2.761, 8.113], [-1.59, 2.753, 8.13], [-3.17, -0.002, 8.16], [-3.139, 5.446, 9.954], [-4.907, -2.713, 10.005], [-6.326, 0.074, 10.053], [-4.811, 2.797, 10.068], [-1.621, 2.747, 10.111], [-3.141, -0.044, 10.142], [-7.976, 0.955, 10.342], [-3.214, 3.662, 10.685], [-1.5, 0.866, 10.744], [-3.284, -1.906, 10.768], [-6.455, -1.734, 10.78], [-4.688, 0.964, 10.764], [-8.041, 0.887, 12.18], [-0.903, 0.544, 12.676], [-4.19, 1.416, 12.704], [-3.727, -2.395, 12.733], [-3.114, 3.789, 12.691], [-6.997, -1.328, 12.78], [-2.918, -0.327, 13.643], [-6.232, 0.941, 13.678], [-5.974, -3.237, 13.695], [-2.094, 1.969, 14.121], [-5.073, 3.109, 14.265], [-8.446, 0.031, 14.339], [-5.106, -1.066, 14.316], [-1.053, -0.266, 15.156], [-4.187, 1.059, 15.225], [-4.13, -3.12, 15.271], [-7.29, -1.788, 15.271], [-6.338, -3.812, 16.047], [-3.22, 3.226, 15.946], [-3.195, -0.994, 16.039], [-6.366, 0.334, 16.071], [-2.233, 1.157, 16.799], [-5.397, 2.486, 16.872], [-5.382, -1.698, 16.92], [-8.583, -0.314, 16.893], [-1.278, -0.9, 17.678], [-4.424, 0.435, 17.726], [-4.393, -3.757, 17.757], [-7.605, -2.356, 17.75], [-6.626, -4.363, 18.524], [-3.46, 2.607, 18.489], [-3.455, -1.598, 18.537], [-6.614, -0.266, 18.6], [-2.486, 0.553, 19.308], [-5.651, 1.879, 19.367], [-5.635, -2.324, 19.412], [-2.474, 4.639, 19.374], [-1.494, 2.629, 20.19], [-4.728, 4.041, 20.15], [-4.673, -0.165, 20.198], [-7.811, 1.174, 20.222]]}}], "run_times": ["structure search with the learned potential PET-MAD, 3 runs (114 to 220 atoms): 453 to 1,592 s each on 16 vCPUs (AMD EPYC, Intel Xeon).", "r²SCAN relaxation in our DFT code, 3 runs (114 to 220 atoms): 103 to 313 s each on 16 vCPUs (AMD EPYC, Intel Xeon).", "r²SCAN single point in our DFT code (114 atoms): 485 s on 16 vCPUs (AMD EPYC).", "r²SCAN single point in our DFT code, 2 runs (164 to 220 atoms): 194 to 203 s each on 16 vCPUs (AMD EPYC)."]}